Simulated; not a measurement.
{"formula": "HfTi2Nb2", "space_group": "P2_1/m", "property": "orbital make-up of the electronic states", "method": {"name": "r²SCAN, with Löwdin's projections of the states", "program": "our DFT code", "known_error": "In our tests on 61 crystals, our DFT code and VASP agreed within 0.05 eV on a centre and 1 point on a share nine times in ten, but another choice of orbitals often changes a share by 10 to 60% of itself, and typically moves a centre by 0.1 eV, or by 0.3 for an early metal's d and 0.7 for a metal's p."}, "notes": ["Our DFT code projects the states on free atoms' orbitals, made orthogonal by Löwdin's method, and our own script averages over energy, so counts and shares are approximate.", "A shell's centre is the mean energy of the middle 80% of its filled states, over all its element's atoms, and its marks are the means around their 10% and 90% points. Its count includes its share of the bonds, so a formally empty shell has one too.", "Energies are from the Fermi level, and states are counted down to −17 eV. A shell may have gaps between its marks, so its centre is a mean and needn't be a level. Weight in a distant band can pull a mark far out, and the centre too.", "Densities of states are of both spins, and are converged to about 5%, except beside narrow peaks and in dips. Those at the Fermi level are averaged over about 0.1 eV, so beside a steep edge they take in its tail.", "The rest of the states lies in shells that aren't named, such as most elements' outer s, or in no orbital, as between the atoms. Most metals' empty p shells aren't projected on, so their neighbours' counts and shares take in part of that weight.", "These states are calculated without spin–orbit coupling, which would split Hf 5d."], "structure": {"cell": {"a": 5.462, "b": 4.857, "c": 7.181, "beta": 102.9}, "sites": [["Hf", "2e", 0.2223, 0.25, 0.2465], ["Ti", "2e", 0.0881, 0.25, 0.8212], ["Ti", "2e", 0.8026, 0.25, 0.4337], ["Nb", "2e", 0.4952, 0.25, 0.6608], ["Nb", "2e", 0.6485, 0.25, 0.0412]], "relaxed_in": "r²SCAN", "starting_structure": "a calculated one from the Alexandria database"}, "values": {"filled_shells": {"Hf 5d": {"electrons_per_atom": 3.1, "centre_eV": -1.59, "lower_mark_eV": -3.0, "upper_mark_eV": -0.3}, "Ti 3d": {"electrons_per_atom": 2.8, "centre_eV": -1.19, "lower_mark_eV": -2.7, "upper_mark_eV": -0.2}, "Nb 4d": {"electrons_per_atom": 4.5, "centre_eV": -1.59, "lower_mark_eV": -3.1, "upper_mark_eV": -0.4}}, "states_at_the_fermi_level_per_eV_per_atom": 0.93, "mean_states_per_eV_per_atom_in_ranges_from_the_fermi_level": {"−1.5 to 0 eV": 1.45, "−0.3 to 0 eV": 1.25, "0 to 0.3 eV": 1.17, "0 to 1.5 eV": 1.01}, "shares_at_the_fermi_level_percent": {"Ti 3d": 39, "Nb 4d": 35, "Hf 5d": 14, "the rest": 12}, "states_at_the_fermi_level_per_eV_per_atom_of_its_element": {"Hf 5d": 0.65, "Ti 3d": 0.9, "Nb 4d": 0.82}}, "ground_state": {"method": "r²SCAN", "program": "our DFT code", "energy_above_hull_meV_per_atom": 87, "magnetic_order": "none"}, "notes_on_the_results": {"notes": ["Within 1.5 eV of the Fermi level the density of states, per eV and atom and averaged over about 0.1 eV, is highest (1.77) at −1.15 eV. It stays above half of that from −1.48 to +1.03 eV. Within 1.5 eV of the Fermi level it is lowest (0.68) at +1.20 eV."]}, "run_times": {"this_property": ["Our DFT code, r²SCAN single point with density of states (10 atoms, 280 k-points, 1,820-point k-mesh for the density of states): 70 s on 16 vCPUs (Intel Xeon)."]}}